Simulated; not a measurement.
{"series": "The ions of ZrF3X, in the gas", "what_changes": "the ligand X", "about": "These values are gathered from the members' own records, and the series may have further members that aren't given here. A pair of members is compared in the methods that have both. The methods disagree on it if two put it in opposite orders, each by more than any stated margin, and it's otherwise too close to tell if one is within that margin. Signs are counted likewise. A percentage is null where the mean size is within the margin. Agreement between methods doesn't show that they're right.", "quantities": [{"quantity": "the vertical ionisation energy, in eV", "methods_and_checks": ["Single points in PySCF, in a triple-zeta basis with diffuse functions (quadruple zeta for CCSD(T)), on ωB97X-D3(BJ) structures, with a shared spin–orbit shift and, unless the value is vertical, zero-point energy. A member may never have been made. The check that follows covers only the members that are marked as within it. On 24 measured vertical ionisation energies of transition metals' compounds (d⁰ and d¹⁰ halides and oxides, metallocenes and two carbonyls), ωB97M-V is off by a mean of 0.22 eV (2.3%), which passes the limit of 5% that was set beforehand, as do its trends."], "members": [{"member": "ZrCpF3 (X = Cp)", "ωB97M-V": 9.84, "PBE0-D3(BJ)": 9.78, "r²SCAN-D4": 9.63, "B2GP-PLYP-D3(BJ)": 9.87}, {"member": "ZrHF3 (X = H)", "ωB97M-V": 11.83, "PBE0-D3(BJ)": 11.57, "r²SCAN-D4": 11.42, "B2GP-PLYP-D3(BJ)": 11.61, "CCSD(T)": 11.71}, {"member": "ZrMeF3 (X = Me)", "ωB97M-V": 10.75, "PBE0-D3(BJ)": 10.64, "r²SCAN-D4": 10.45, "B2GP-PLYP-D3(BJ)": 10.66, "CCSD(T)": 10.74}, {"member": "ZrF4 (X = F)", "note": "It's within the check.", "ωB97M-V": 15.06, "PBE0-D3(BJ)": 14.48, "r²SCAN-D4": 13.85, "B2GP-PLYP-D3(BJ)": 15.05, "CCSD(T)": 15.37}, {"member": "ZrF3Cl (X = Cl)", "note": "It's within the check.", "ωB97M-V": 12.55, "PBE0-D3(BJ)": 12.47, "r²SCAN-D4": 12.36, "B2GP-PLYP-D3(BJ)": 12.51, "CCSD(T)": 12.57}, {"member": "ZrF3(NH2) (X = NH2, amido)", "ωB97M-V": 10.58, "PBE0-D3(BJ)": 10.46, "r²SCAN-D4": 10.33, "B2GP-PLYP-D3(BJ)": 10.55, "CCSD(T)": 10.63}, {"member": "ZrF3(NMe2) (X = NMe2, dimethylamido)", "ωB97M-V": 9.12, "PBE0-D3(BJ)": 9.0, "r²SCAN-D4": 8.87, "B2GP-PLYP-D3(BJ)": 9.17, "CCSD(T)": 9.26}, {"member": "ZrF3(OH) (X = OH, hydroxo)", "ωB97M-V": 12.89, "PBE0-D3(BJ)": 12.68, "r²SCAN-D4": 12.39, "B2GP-PLYP-D3(BJ)": 12.93, "CCSD(T)": 12.99}], "agreement": {"margin": 0.05, "all methods": {"on_each_member's_sign": {"agree": 8, "disagree": 0}, "on_each_pair's_order": {"agree": 27, "disagree": 0, "too_close_to_tell": 1}}, "PBE0-D3(BJ) against ωB97M-V": {"on_each_member's_sign": {"agree": 8, "disagree": 0}, "on_each_pair's_order": {"agree": 28, "disagree": 0}, "mean_difference": -0.192, "mean_absolute_difference_as_percent_of_the_mean_size": 1.7, "mean_absolute_difference_in_changes_between_members_as_percent_of_their_mean_size": 7.6}, "r²SCAN-D4 against ωB97M-V": {"on_each_member's_sign": {"agree": 8, "disagree": 0}, "on_each_pair's_order": {"agree": 27, "disagree": 0, "too_close_to_tell": 1}, "mean_difference": -0.415, "mean_absolute_difference_as_percent_of_the_mean_size": 3.6, "mean_absolute_difference_in_changes_between_members_as_percent_of_their_mean_size": 14.3}, "B2GP-PLYP-D3(BJ) against ωB97M-V": {"on_each_member's_sign": {"agree": 8, "disagree": 0}, "on_each_pair's_order": {"agree": 28, "disagree": 0}, "mean_difference": -0.0338, "mean_absolute_difference_as_percent_of_the_mean_size": 0.6, "mean_absolute_difference_in_changes_between_members_as_percent_of_their_mean_size": 4.3}, "CCSD(T) against ωB97M-V": {"on_each_member's_sign": {"agree": 7, "disagree": 0}, "on_each_pair's_order": {"agree": 21, "disagree": 0}, "mean_difference": 0.07, "mean_absolute_difference_as_percent_of_the_mean_size": 0.9, "mean_absolute_difference_in_changes_between_members_as_percent_of_their_mean_size": 6.9}}}, {"quantity": "the adiabatic ionisation energy, in eV", "methods_and_checks": ["Single points in PySCF, in a triple-zeta basis with diffuse functions (quadruple zeta for CCSD(T)), on ωB97X-D3(BJ) structures, with a shared spin–orbit shift and, unless the value is vertical, zero-point energy. A member may never have been made. Each ion has the lowest form that any start reached. Other isomers weren't searched for, and may lie lower. The check that follows covers only the members that are marked as within it. On 23 measured adiabatic ionisation energies of transition metals' compounds (small oxides, carbonyls, Cp compounds and three monofluorides), ωB97M-V is off by a mean of 0.22 eV (2.9%), which passes the limit of 5% that was set beforehand, as do its trends."], "members": [{"member": "ZrCpF3 (X = Cp)", "ωB97M-V": 9.24, "PBE0-D3(BJ)": 9.2, "r²SCAN-D4": 9.08, "B2GP-PLYP-D3(BJ)": 9.31}, {"member": "ZrHF3 (X = H)", "ωB97M-V": 10.8, "PBE0-D3(BJ)": 10.6, "r²SCAN-D4": 10.55, "B2GP-PLYP-D3(BJ)": 10.67, "CCSD(T)": 10.78}, {"member": "ZrMeF3 (X = Me)", "ωB97M-V": 9.76, "PBE0-D3(BJ)": 9.67, "r²SCAN-D4": 9.53, "B2GP-PLYP-D3(BJ)": 9.7, "CCSD(T)": 9.77}, {"member": "ZrF4 (X = F)", "ωB97M-V": 13.81, "PBE0-D3(BJ)": 13.65, "r²SCAN-D4": 13.46, "B2GP-PLYP-D3(BJ)": 14.03, "CCSD(T)": 14.13}, {"member": "ZrF3Cl (X = Cl)", "ωB97M-V": 11.86, "PBE0-D3(BJ)": 11.84, "r²SCAN-D4": 11.85, "B2GP-PLYP-D3(BJ)": 11.85, "CCSD(T)": 11.89}, {"member": "ZrF3(NH2) (X = NH2, amido)", "ωB97M-V": 9.81, "PBE0-D3(BJ)": 9.72, "r²SCAN-D4": 9.64, "B2GP-PLYP-D3(BJ)": 9.79, "CCSD(T)": 9.84}, {"member": "ZrF3(NMe2) (X = NMe2, dimethylamido)", "ωB97M-V": 8.45, "PBE0-D3(BJ)": 8.36, "r²SCAN-D4": 8.27, "B2GP-PLYP-D3(BJ)": 8.52, "CCSD(T)": 8.59}, {"member": "ZrF3(OH) (X = OH, hydroxo)", "ωB97M-V": 11.79, "PBE0-D3(BJ)": 11.69, "r²SCAN-D4": 11.64, "B2GP-PLYP-D3(BJ)": 11.83, "CCSD(T)": 11.88}], "agreement": {"margin": 0.05, "all methods": {"on_each_member's_sign": {"agree": 8, "disagree": 0}, "on_each_pair's_order": {"agree": 26, "disagree": 0, "too_close_to_tell": 2}}, "PBE0-D3(BJ) against ωB97M-V": {"on_each_member's_sign": {"agree": 8, "disagree": 0}, "on_each_pair's_order": {"agree": 27, "disagree": 0, "too_close_to_tell": 1}, "mean_difference": -0.0988, "mean_absolute_difference_as_percent_of_the_mean_size": 0.9, "mean_absolute_difference_in_changes_between_members_as_percent_of_their_mean_size": 3.3}, "r²SCAN-D4 against ωB97M-V": {"on_each_member's_sign": {"agree": 8, "disagree": 0}, "on_each_pair's_order": {"agree": 27, "disagree": 0, "too_close_to_tell": 1}, "mean_difference": -0.187, "mean_absolute_difference_as_percent_of_the_mean_size": 1.8, "mean_absolute_difference_in_changes_between_members_as_percent_of_their_mean_size": 5.4}, "B2GP-PLYP-D3(BJ) against ωB97M-V": {"on_each_member's_sign": {"agree": 8, "disagree": 0}, "on_each_pair's_order": {"agree": 26, "disagree": 0, "too_close_to_tell": 2}, "mean_difference": 0.0225, "mean_absolute_difference_as_percent_of_the_mean_size": 0.7, "mean_absolute_difference_in_changes_between_members_as_percent_of_their_mean_size": 5.9}, "CCSD(T) against ωB97M-V": {"on_each_member's_sign": {"agree": 7, "disagree": 0}, "on_each_pair's_order": {"agree": 19, "disagree": 0, "too_close_to_tell": 2}, "mean_difference": 0.0857, "mean_absolute_difference_as_percent_of_the_mean_size": 0.8, "mean_absolute_difference_in_changes_between_members_as_percent_of_their_mean_size": 6.0}}}, {"quantity": "the adiabatic electron affinity, in eV", "methods_and_checks": ["Single points in PySCF, in a triple-zeta basis with diffuse functions (quadruple zeta for CCSD(T)), on ωB97X-D3(BJ) structures, with a shared spin–orbit shift and, unless the value is vertical, zero-point energy. A member may never have been made. Each ion has the lowest form that any start reached. Other isomers weren't searched for, and may lie lower. The check that follows covers only the members that are marked as within it. On 36 measured adiabatic electron affinities of transition metals' compounds (mostly oxides and carbonyls, with only two halides), ωB97M-V is off by a mean of 0.20 eV (9.8%), which passes the limit of 12% that was set beforehand, as do its trends."], "members": [{"member": "ZrCpF3 (X = Cp)", "ωB97M-V": 0.19, "PBE0-D3(BJ)": 0.18, "r²SCAN-D4": 0.22, "B2GP-PLYP-D3(BJ)": 0.13}, {"member": "ZrHF3 (X = H)", "ωB97M-V": 0.54, "PBE0-D3(BJ)": 0.54, "r²SCAN-D4": 0.56, "B2GP-PLYP-D3(BJ)": 0.5, "CCSD(T)": 0.51}, {"member": "ZrMeF3 (X = Me)", "ωB97M-V": 0.34, "PBE0-D3(BJ)": 0.34, "r²SCAN-D4": 0.37, "B2GP-PLYP-D3(BJ)": 0.33, "CCSD(T)": 0.35}, {"member": "ZrF4 (X = F)", "ωB97M-V": 0.55, "PBE0-D3(BJ)": 0.55, "r²SCAN-D4": 0.57, "B2GP-PLYP-D3(BJ)": 0.55, "CCSD(T)": 0.55}, {"member": "ZrF3Cl (X = Cl)", "ωB97M-V": 0.87, "PBE0-D3(BJ)": 0.85, "r²SCAN-D4": 0.85, "B2GP-PLYP-D3(BJ)": 0.84, "CCSD(T)": 0.85}, {"member": "ZrF3(NH2) (X = NH2, amido)", "ωB97M-V": 0.22, "PBE0-D3(BJ)": 0.2, "r²SCAN-D4": 0.24, "B2GP-PLYP-D3(BJ)": 0.22, "CCSD(T)": 0.26}, {"member": "ZrF3(NMe2) (X = NMe2, dimethylamido)", "ωB97M-V": 0.23, "PBE0-D3(BJ)": 0.2, "r²SCAN-D4": 0.25, "B2GP-PLYP-D3(BJ)": 0.19, "CCSD(T)": 0.25}, {"member": "ZrF3(OH) (X = OH, hydroxo)", "ωB97M-V": 0.19, "PBE0-D3(BJ)": 0.22, "r²SCAN-D4": 0.26, "B2GP-PLYP-D3(BJ)": 0.19, "CCSD(T)": 0.2}], "agreement": {"margin": 0.05, "all methods": {"on_each_member's_sign": {"agree": 8, "disagree": 0}, "on_each_pair's_order": {"agree": 21, "disagree": 0, "too_close_to_tell": 7}}, "PBE0-D3(BJ) against ωB97M-V": {"on_each_member's_sign": {"agree": 8, "disagree": 0}, "on_each_pair's_order": {"agree": 21, "disagree": 0, "too_close_to_tell": 7}, "mean_difference": -0.00625, "mean_absolute_difference_as_percent_of_the_mean_size": 3.5, "mean_absolute_difference_in_changes_between_members_as_percent_of_their_mean_size": 7.7}, "r²SCAN-D4 against ωB97M-V": {"on_each_member's_sign": {"agree": 8, "disagree": 0}, "on_each_pair's_order": {"agree": 21, "disagree": 0, "too_close_to_tell": 7}, "mean_difference": 0.0237, "mean_absolute_difference_as_percent_of_the_mean_size": 7.3, "mean_absolute_difference_in_changes_between_members_as_percent_of_their_mean_size": 9.3}, "B2GP-PLYP-D3(BJ) against ωB97M-V": {"on_each_member's_sign": {"agree": 8, "disagree": 0}, "on_each_pair's_order": {"agree": 21, "disagree": 0, "too_close_to_tell": 7}, "mean_difference": -0.0225, "mean_absolute_difference_as_percent_of_the_mean_size": 5.8, "mean_absolute_difference_in_changes_between_members_as_percent_of_their_mean_size": 10.0}, "CCSD(T) against ωB97M-V": {"on_each_member's_sign": {"agree": 7, "disagree": 0}, "on_each_pair's_order": {"agree": 17, "disagree": 0, "too_close_to_tell": 4}, "mean_difference": 0.00429, "mean_absolute_difference_as_percent_of_the_mean_size": 4.4, "mean_absolute_difference_in_changes_between_members_as_percent_of_their_mean_size": 10.0}}}, {"quantity": "the peak of the total cross section for ionisation by electrons, in Å²", "methods_and_checks": ["The binary-encounter-Bethe (BEB) model, on PySCF's Hartree–Fock orbitals with its threshold moved to DFT's ionisation energy, or on G₀W₀'s levels from ωB97X-D3(BJ). Both have core potentials beyond Ne. On 1 measured peak cross section of a transition metal's compound, BEB on Hartree–Fock's levels is off by 0.30 Å² (2.0%), but that is too few to judge."], "members": [{"member": "ZrCpF3 (X = Cp)", "BEB on Hartree–Fock's levels": 15.6, "BEB on G₀W₀'s levels": 18.2}, {"member": "ZrHF3 (X = H)", "BEB on Hartree–Fock's levels": 6.57, "BEB on G₀W₀'s levels": 7.85}, {"member": "ZrMeF3 (X = Me)", "BEB on Hartree–Fock's levels": 8.96, "BEB on G₀W₀'s levels": 10.5}, {"member": "ZrF4 (X = F)", "BEB on Hartree–Fock's levels": 7.57, "BEB on G₀W₀'s levels": 8.35}, {"member": "ZrF3Cl (X = Cl)", "BEB on Hartree–Fock's levels": 8.82, "BEB on G₀W₀'s levels": 10.3}, {"member": "ZrF3(NH2) (X = NH2, amido)", "BEB on Hartree–Fock's levels": 8.49, "BEB on G₀W₀'s levels": 10.1}, {"member": "ZrF3(NMe2) (X = NMe2, dimethylamido)", "BEB on Hartree–Fock's levels": 13.1, "BEB on G₀W₀'s levels": 15.4}, {"member": "ZrF3(OH) (X = OH, hydroxo)", "BEB on Hartree–Fock's levels": 7.93, "BEB on G₀W₀'s levels": 9.34}], "agreement": {"BEB on G₀W₀'s levels against BEB on Hartree–Fock's levels": {"on_each_member's_sign": {"agree": 8, "disagree": 0}, "on_each_pair's_order": {"agree": 28, "disagree": 0}, "mean_difference": 1.62, "mean_absolute_difference_as_percent_of_the_mean_size": 16.9, "mean_absolute_difference_in_changes_between_members_as_percent_of_their_mean_size": 19.6}}}, {"quantity": "the mean static electronic polarisability, in Å³", "methods_and_checks": ["ωB97M-V without its VV10 term, in PySCF, with all electrons in x2c-TZVPPall and diffuse functions. The polarisability is the electronic part alone, from the dipole in small static fields. The check that follows covers only the members that are marked as within it. On 16 measured polarisabilities (of hydrides, halides, three metallocenes and OsO4), ωB97M-V is off by a mean of 0.31 Å³ (3.6%), which passes the limit of 6% that was set beforehand, as do its trends."], "members": [{"member": "ZrCpF3 (X = Cp)", "ωB97M-V": 12.7}, {"member": "ZrHF3 (X = H)", "ωB97M-V": 5.85}, {"member": "ZrMeF3 (X = Me)", "ωB97M-V": 7.61}, {"member": "ZrF4 (X = F)", "ωB97M-V": 5.2}, {"member": "ZrF3Cl (X = Cl)", "ωB97M-V": 7.44}, {"member": "ZrF3(NH2) (X = NH2, amido)", "ωB97M-V": 6.86}, {"member": "ZrF3(NMe2) (X = NMe2, dimethylamido)", "ωB97M-V": 10.7}, {"member": "ZrF3(OH) (X = OH, hydroxo)", "ωB97M-V": 5.96}]}]}